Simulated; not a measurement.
{"formula": "Sc4Ru5Al", "space_group": "P4/mmm", "property": "optical response and colour of a metal", "method": {"name": "r²SCAN", "program": "dft", "known_error": "In our tests on 21 metals, its reflectance near 633 nm missed the measured one by 4 percentage points in the median, but by 19 to 28 in copper, TiN and AuAl₂, and in an earlier test by 38 in VN."}, "notes": ["The spectrum is that of independent particles, without local fields or spin–orbit coupling. The free electrons' damping isn't calculated, but taken as 0.1 eV. The transitions between bands are smeared by 0.1 eV, and their lifetimes, which would smooth peaks and dips, are left out.", "A reflectance is a flat surface's at normal incidence, and the colour is that of its mirror reflection in daylight. They and ε are means over polarisations. The film is free-standing and has that mean ε, and the sunlight is AM1.5G. The sphere is far smaller than the wavelength, and a value for a range is a mean over photon energy. The dip is the lowest clear local minimum from 390 to 750 nm, and its place is only rough.", "These are the figures of the magnetic order that is given, and can change much with that order. The plasma energy and colour can be far off if the moments are false.", "The lowest plasmon is taken as the first energy at which ε₁ rises through zero with an ε₂ under 2, or under 5 if that zero is sharp. The strongest peak of energy loss can lie far higher. Over 8 eV ε₁ often grazes zero, so the plasmon can be many eV wide, and another zero could have counted. Its energy hasn't been tested against measurement."], "caution": "The crystal's structure or ground state is in some doubt; see the notes after the results.", "structure": {"cell": {"a": 3.164, "c": 15.685}, "sites": [["Sc", "2g", 0, 0, 0.1025], ["Sc", "2g", 0, 0, 0.3076], ["Ru", "1c", 0.5, 0.5, 0], ["Ru", "2h", 0.5, 0.5, 0.2051], ["Ru", "2h", 0.5, 0.5, 0.4112], ["Al", "1b", 0, 0, 0.5]], "relaxed_in": "r²SCAN", "starting_structure": "a calculated one from the Alexandria database"}, "values": {"unscreened_plasma_energy_of_free_electrons_eV": 6.1, "least_unscreened_plasma_energy_over_polarisations_eV": 4.86, "polarisation_of_plasmon_and_onset": "across c", "lowest_plasmon_eV": 11.72, "interband_onset_eV": null, "reflectance_percent": {"450 nm": 42, "550 nm": 37, "633 nm": 40, "650 nm": 43}, "permittivity_at_633_nm": {"ε1": 1.1, "ε2": 7.8}, "dip_in_reflectance": {"wavelength_nm": 600, "reflectance_percent": 34}, "interband_ε2": {"0.5 eV": 68, "0.75 eV": 28, "1 eV": 12, "1.25 eV": 6.8, "1.5 eV": 7.0, "2 eV": 7.6, "3 eV": 12, "5 eV": 13}, "colour_CIELAB": {"L*": 68, "a*": -1, "b*": -5, "C*": 5}, "sunlight_absorbed_by_an_opaque_piece_percent": 39, "daylight_through_a_10_nm_film_percent": 39, "width_of_hyperbolic_range_eV": 0.0, "absorption_of_a_small_sphere_in_water_um2_per_um3": {"400 to 700 nm": 17, "700 to 1350 nm": 8.0}, "mean_interband_ε2_from_800_to_2500_nm": 19}, "ground_state": {"method": "r²SCAN", "program": "dft", "energy_above_hull_meV_per_atom": 18, "magnetic_order": "ferromagnetic", "kind_of_order_is_decided_in_this_method": false}, "notes_on_the_results": {"notes": ["The free electrons' plasma energy is 6.10 eV (6.6 across c and 4.9 along c). The plasmon is given for light polarised across c, where the crystal conducts best. That polarisation's ε₁ first rises through zero at 1.79 eV, but with an ε₂ of 8.8 that is too damped to count as a plasmon. The lowest zero that is sharp, or has little loss, is the plasmon at 11.72 eV. By axis, the lowest plasmons are: none under 8 eV (a zero at 1.79 eV is too damped) across c and 2.04 eV along c.", "Up to 8 eV, the mean ε₂ of the transitions between bands has a local peak of 19 at 4.0 eV. For light polarised across c, the ε₂ of the transitions between bands is already over 1 at 0.3 eV, the lowest energy that is looked at, so no onset is given. A clear window, in which it stays under 1 just above the plasmon, is looked for only where the plasmon lies under 5 eV.", "At 633 nm, by axis, ε is 3.0 + 9.4i across c and −2.6 + 4.6i along c. Depending on the polarisation, it reflects 36% across c and 46% along c, a contrast of 10 points.", "Between 0.5 and 5 eV, a small sphere of it in water absorbs with its most prominent peak at 1.93 eV, where its cross-section for each volume is 25 μm² per μm³ and ε is −3.6 + 4.7i for the polarisation that absorbs most. By 5 eV that cross-section has risen further, to 40. The sphere's plasmon needs ε₁ near −3.5 and a small ε₂.", "From 1.80 eV to 2.03 eV, ε₁ is negative for one polarisation and positive for another. But to count as hyperbolic it has to be larger in size than ε₂ in both, and no such range is 0.05 eV wide. Within that stretch it comes nearest at 1.98 eV, where ε is 3.4 + 9.6i across c and −1.9 + 4.6i along c.", "The remaining notes are on the crystal's structure and ground state.", "The magnetic order is undecided, since the lowest states are too close to rank with confidence. DFT often gives a metal weak moments that the real one lacks, so this one's may not be real."]}, "run_times": {"this_property": ["r²SCAN single point with independent-particle optics (10 atoms, 576 k-points, 288-point k-mesh for the optics, 159 bands, k·p interpolation between the k-points, spin-polarised): 80 s on 16 vCPUs (AMD EPYC)."]}}